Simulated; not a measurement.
{"formula": "NbTe3", "space_group": "P2_1/m", "property": "electric field gradients and quadrupole couplings", "method": {"name": "r²SCAN+rVV10", "program": "dft", "known_error": "In our tests on 74 crystals, 83 quadrupole couplings of various elements lay typically 10% from the measured ones, and within 25% four times in five, though small ones can be far off."}, "notes": ["The gradients are for atoms at rest. Vzz is the tensor's principal value of largest size. A coupling is the size of eQVzz/h, for the isotope's tabulated quadrupole moment Q (Stone, IAEA, INDC(NDS)-0833, 2021). A site's number counts its element's sites in the structure's order.", "Spin–orbit coupling is left out, which can move the gradients at and beside Te. In our tests it moved some heavy elements' by next to nothing, and Bi's in Bi₂Se₃ by over half."], "caution": "Some of these results are doubtful; see the notes after them.", "structure": {"cell": {"a": 5.911, "b": 3.708, "c": 10.08, "beta": 97.9}, "sites": [["Nb", "2e", 0.2087, 0.25, 0.3311], ["Te", "2e", 0.072, 0.25, 0.8322], ["Te", "2e", 0.5876, 0.25, 0.8332], ["Te", "2e", 0.7392, 0.25, 0.4522]], "relaxed_in": "r²SCAN+rVV10", "starting_structure": "a calculated one from the Alexandria database"}, "values": {"sites": {"Nb": {"Vzz_1e21_V_per_m2": 6.31, "asymmetry": 0.04, "Vzz_axis": "along a", "isotope": "93Nb", "quadrupole_coupling_size_MHz": 48.8, "highest_NQR_line_MHz": 8.14}, "Te1": {"Vzz_1e21_V_per_m2": 32.3, "asymmetry": 0.37}, "Te2": {"Vzz_1e21_V_per_m2": 32.4, "asymmetry": 0.37}, "Te3": {"Vzz_1e21_V_per_m2": 11.8, "asymmetry": 0.22}}}, "ground_state": {"method": "r²SCAN+rVV10", "program": "dft", "energy_above_hull_meV_per_atom": 57, "magnetic_order": "none"}, "notes_on_the_results": {"notes": ["By Löwdin's projections, Nb's d orbitals hold 4.26 electrons, and dxy + dx²−y² − (dxz + dyz)/2 − dz² is +0.12, with z along the axis of Vzz. These counts move charge from anions to cations, so they compare only between sites with like neighbours, and to about 0.03 electron. A positive imbalance makes Vzz more positive, but uneven p orbitals, which aren't counted, often outweigh it.", "At Te1, Te2 and Te3, a coarser mesh of k-points may change the gradient by up to a quarter, or by 0.04 × 10²¹ V/m² where it is small.", "The remaining notes are on the crystal's structure and ground state.", "Another structure of this formula, one built by analogy with a form of NbSe₃, in space group P2_1/m too but with its atoms arranged differently, lies 42 meV per atom below the crystal."]}, "run_times": {"this_property": ["r²SCAN+rVV10 single point with electric field gradients, 2 runs (8 atoms): 19 s (880 k-points) and 36 s (1,848 k-points) on 16 vCPUs (AMD EPYC).", "r²SCAN+rVV10 single point (8 atoms, 392 k-points): 14 s on 16 vCPUs (AMD EPYC).", "Together these used 18 vCPU-minutes."]}}